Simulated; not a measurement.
{"material": "amorphous Hf₆₉La₁₇Al₁₄ oxynitride with 27% N", "family": "amorphous high-κ oxides", "design": {"base": "Hf", "second": "La", "second_percent": 17, "third": "Al", "third_percent": 14, "fourth": null, "fourth_percent": 0, "nitrogen": 27}, "nominal_atomic_percent": {"Al": 5.33, "Hf": 26.28, "La": 6.47, "N": 16.72, "O": 45.2}, "method": "One cell of this glass, which learned potentials quenched from the melt and DFT then relaxed. One cell's values scatter about the glass's. Springs kept the hot anions from pairing. So fast a quench leaves more disorder than a real glass has, and the composition may really crystallise or unmix. VASP then calculated the cells in r²SCAN+rVV10 at one k-point, without spin. A cell counts as relaxed if no force is over 0.15 eV/Å. A learned potential proposes how the ions follow a strain or a field, and directions in which it slides are pinned. That can leave one cell's modulus a fifth too high. The moduli are Voigt's averages, an upper bound. Neighbours are counted within 1.32 times the cation's usual distance to its three nearest anions, and their means are over the cations. The mean bond length averages each kind of bond's median. The formation energy is from the elements' crystals and molecules, whose runs had their own cutoff and k-meshes, with no correction. The electrons' responses are plain r²SCAN's. The spectrum is of independent electrons on a finer mesh, with the empty bands raised by HSE06's shift. Tauc's line is fitted where α is 30,000 to 200,000 per cm, and no gap is given where it ends well below the cells' lowest transitions. The index is at 633 nm, from ε∞ in a finite field, with that spectrum's dispersion.", "check_against_measurements": {"summary": "Against measurements on dense films and bulk glasses of oxides and oxynitrides, this method's mean error, and its root-mean-square error in a change, were: density 1% low and 5% (45 cases); Young's modulus 18% low and 21% (29 cases); index 1% high and 3% (34 cases); dielectric constant κ 3% low and 37% (76 cases); Tauc gap 13% low and 23% (31 cases, and 1 with no value). Over amorphous materials of all sorts, they were 1% high and 2% for 50 bond lengths, and 1% high and 13% for 53 coordination numbers. No formation energy or thermal conductivity was compared.", "properties": {"density": {"bar": "met", "least_change_taken_as_resolved": "12%"}, "Young's modulus": {"bar": "missed, with an error in a change of 21% (23% among films), against a bar of 11% and 64% for predicting no change", "least_change_taken_as_resolved": "26%"}, "refractive index": {"bar": "missed, with an error in a change of 4.1% among films, against a bar of 3.5% and 19% for predicting no change", "least_change_taken_as_resolved": "7%"}, "dielectric constant κ": {"bar": "missed, with an error in a change of 37% (45% among films), against a bar of 15% and 90% for predicting no change", "least_change_taken_as_resolved": "57%"}, "Tauc gap": {"bar": "missed, with an error in a change of 23%, against a bar of 9% and 39% for predicting no change", "least_change_taken_as_resolved": "26%"}, "mean bond length": {"bar": "missed, with an error in a change of 2.7% among films, against a bar of 2% and 22% for predicting no change", "least_change_taken_as_resolved": "4%"}, "mean coordination number": {"bar": "missed, with an error in a change of 13% (15% among films), against a bar of 10% and 69% for predicting no change", "least_change_taken_as_resolved": "17%"}}}, "atoms_in_the_cell": {"Al": 5, "Hf": 25, "La": 7, "N": 16, "O": 44}, "density_g_per_cm3": 8.201, "youngs_modulus_gpa": 118.121, "mean_coordination": 5.676, "mean_bond_length_angstrom": 2.168, "formation_energy_ev_per_atom": -3.073, "static_dielectric_constant": 21.137, "refractive_index": 2.207, "tauc_gap_ev": 3.507, "bulk_modulus_gpa": 87.036, "shear_modulus_gpa": 46.365, "electronic_dielectric_constant": 4.656, "hse06_gap_between_levels_at_gamma_ev": 3.689, "failures": [], "structure_from_the_learned_potential": {"cubic_cell_side_angstrom": 11.006, "positions_angstrom": {"Al": [[8.685, 7.414, 5.731], [8.363, 9.486, 8.463], [4.977, 4.146, 2.44], [1.295, 8.622, 2.791], [3.014, 9.507, 0.128]], "Hf": [[5.053, 1.409, 0.921], [3.638, 6.511, 4.041], [6.544, 7.3, 3.386], [1.885, 1.08, 7.416], [5.585, 4.336, 9.283], [4.11, 1.744, 4.746], [10.918, 3.171, 10.081], [1.993, 4.16, 2.873], [10.875, 5.842, 0.92], [7.869, 5.488, 0.235], [7.003, 10.019, 5.957], [10.499, 10.862, 10.529], [8.973, 1.404, 7.315], [2.88, 3.233, 10.642], [9.001, 5.433, 3.657], [10.268, 2.808, 2.241], [8.658, 4.757, 7.987], [4.683, 9.863, 2.622], [3.027, 6.184, 0.172], [0.647, 6.907, 5.505], [6.686, 9.827, 0.024], [10.921, 10.572, 5.289], [1.594, 0.689, 2.308], [7.254, 2.046, 3.177], [8.138, 2.323, 10.947]], "La": [[10.943, 7.438, 8.765], [9.21, 8.97, 2.47], [6.096, 4.567, 5.73], [3.498, 9.314, 5.991], [2.766, 4.663, 7.183], [5.319, 0.776, 8.351], [5.535, 7.637, 8.738]], "N": [[7.536, 0.003, 7.765], [6.32, 3.054, 1.716], [8.209, 6.388, 2.103], [0.319, 10.196, 3.242], [3.761, 3.473, 3.71], [8.319, 3.229, 6.858], [9.588, 1.576, 9.601], [4.717, 8.299, 3.97], [9.501, 3.912, 0.607], [1.015, 2.322, 3.258], [3.506, 4.968, 9.537], [7.576, 6.182, 4.911], [1.21, 4.131, 0.559], [5.35, 5.716, 3.214], [4.585, 10.421, 0.631], [7.572, 3.87, 9.773]], "O": [[6.065, 2.385, 4.757], [6.021, 5.979, 10.613], [9.973, 7.124, 4.38], [8.23, 8.551, 6.996], [10.926, 0.97, 6.98], [5.6, 8.802, 6.756], [1.68, 2.406, 9.127], [5.193, 0.128, 5.754], [2.494, 6.204, 2.247], [1.747, 5.313, 4.737], [8.733, 1.488, 1.871], [1.95, 7.974, 4.346], [4.8, 2.491, 10.141], [7.582, 8.525, 9.729], [0.086, 7.679, 1.889], [3.175, 10.77, 8.017], [1.397, 10.127, 10.686], [9.448, 6.419, 10.477], [1.865, 10.983, 5.68], [10.582, 4.498, 8.726], [10.055, 9.678, 8.931], [3.027, 1.692, 1.027], [6.544, 8.829, 1.837], [4.141, 6.059, 5.966], [1.176, 6.668, 10.605], [3.8, 4.353, 1.14], [7.791, 8.801, 4.464], [2.981, 2.317, 6.357], [1.579, 6.774, 7.264], [6.746, 5.619, 7.926], [3.417, 0.322, 3.444], [8.913, 0.251, 5.434], [10.877, 4.865, 2.805], [8.915, 10.114, 0.468], [3.618, 7.957, 10.504], [9.736, 6.325, 6.862], [0.001, 8.825, 6.128], [8.784, 3.389, 3.649], [4.979, 3.543, 7.567], [6.731, 0.844, 10.76], [6.004, 0.473, 2.678], [0.196, 1.361, 0.856], [5.492, 9.803, 9.395], [2.685, 9.257, 1.909]]}}, "structure_relaxed_by_dft": {"cubic_cell_side_angstrom": 10.957, "positions_angstrom": {"Al": [[8.638, 7.413, 5.696], [8.302, 9.477, 8.396], [4.974, 4.076, 2.458], [1.312, 8.552, 2.771], [3.003, 9.46, 0.091]], "Hf": [[5.035, 1.368, 0.948], [3.617, 6.427, 4.061], [6.52, 7.229, 3.377], [1.844, 1.093, 7.405], [5.578, 4.321, 9.25], [3.961, 1.691, 4.751], [10.867, 3.15, 10.06], [1.98, 4.107, 2.858], [10.829, 5.817, 0.938], [7.838, 5.502, 0.253], [6.921, 9.992, 5.887], [10.411, 10.831, 10.499], [8.926, 1.428, 7.246], [2.888, 3.226, 10.582], [8.989, 5.378, 3.699], [10.205, 2.781, 2.267], [8.642, 4.782, 7.956], [4.677, 9.745, 2.588], [3.034, 6.157, 0.202], [0.64, 6.924, 5.522], [6.644, 9.747, 0.009], [10.914, 10.631, 5.187], [1.608, 0.656, 2.204], [7.243, 1.926, 3.225], [8.055, 2.317, 10.928]], "La": [[10.93, 7.474, 8.779], [9.166, 8.929, 2.468], [6.07, 4.475, 5.707], [3.414, 9.221, 6.026], [2.713, 4.656, 7.184], [5.252, 0.78, 8.317], [5.472, 7.576, 8.668]], "N": [[7.464, 0.04, 7.687], [6.319, 2.973, 1.742], [8.224, 6.344, 2.133], [0.333, 10.143, 3.166], [3.731, 3.465, 3.738], [8.306, 3.265, 6.796], [9.521, 1.582, 9.544], [4.693, 8.224, 3.972], [9.468, 3.895, 0.631], [1.021, 2.253, 3.24], [3.512, 4.963, 9.495], [7.553, 6.142, 4.928], [1.237, 4.133, 0.567], [5.339, 5.641, 3.24], [4.566, 10.359, 0.597], [7.565, 3.889, 9.746]], "O": [[5.959, 2.301, 4.705], [5.982, 5.97, 10.601], [9.936, 7.119, 4.381], [8.201, 8.571, 6.921], [10.875, 1.009, 6.893], [5.565, 8.753, 6.69], [1.677, 2.431, 9.067], [5.081, 0.125, 5.738], [2.482, 6.172, 2.256], [1.705, 5.308, 4.774], [8.712, 1.442, 1.859], [1.963, 7.938, 4.334], [4.816, 2.498, 10.13], [7.545, 8.468, 9.64], [0.078, 7.628, 1.903], [3.072, 10.679, 8.021], [1.366, 10.099, 10.676], [9.416, 6.427, 10.439], [1.944, 0.101, 5.567], [10.558, 4.52, 8.716], [9.996, 9.688, 8.873], [3.012, 1.67, 0.963], [6.481, 8.706, 1.799], [4.134, 6.014, 5.994], [1.185, 6.668, 10.589], [3.795, 4.308, 1.164], [7.755, 8.758, 4.426], [2.931, 2.365, 6.393], [1.642, 6.894, 7.255], [6.715, 5.593, 7.891], [3.461, 0.357, 3.291], [8.856, 0.315, 5.317], [10.839, 4.811, 2.822], [8.83, 10.051, 0.454], [3.61, 7.912, 10.42], [9.736, 6.366, 6.855], [0.077, 8.907, 6.06], [8.717, 3.347, 3.662], [4.98, 3.475, 7.56], [6.692, 0.816, 10.686], [6.081, 0.342, 2.631], [0.202, 1.42, 0.791], [5.457, 9.74, 9.315], [2.696, 9.16, 1.872]]}}, "run_times": ["melt and quench on the learned potential PET-MAD-S 1.6 (with VASP's single points, to correct its pressure), 6 runs (97 to 102 atoms): 6,391 to 7,101 s each on 4 vCPUs (AMD EPYC).", "r²SCAN+rVV10 relaxation in VASP, 6 runs (97 to 102 atoms): 610 to 4,724 s each on 16 vCPUs (AMD EPYC, Intel Xeon).", "r²SCAN response to a field in VASP, 4 runs (97 to 102 atoms): 1,255 to 3,319 s each on 16 vCPUs (AMD EPYC, Intel Xeon).", "r²SCAN+rVV10 force constants in VASP, 4 runs (97 to 102 atoms): 788 to 1,340 s each on 16 vCPUs (AMD EPYC, Intel Xeon).", "r²SCAN+rVV10 elastic constants in VASP, 6 runs (97 to 102 atoms): 1,219 to 5,715 s each on 16 vCPUs (AMD EPYC, Intel Xeon).", "HSE06 levels in VASP, 4 runs (97 to 102 atoms): 257 to 1,133 s each on 16 vCPUs (AMD EPYC).", "r²SCAN optical spectrum in VASP, 4 runs (97 to 102 atoms): 1,088 to 1,306 s each on 16 vCPUs (AMD EPYC)."]}